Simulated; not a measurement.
{"formula": "RbSiH5", "space_group": "Ima2", "property": "relaxed structure and formation energy", "method": {"name": "r²SCAN", "program": "dft", "known_error": "On compounds other than oxides and halides in our tests, it missed measured formation enthalpies by 0.06 eV per atom and volumes by 1.6% on average. Its competing phases and elements may have used any of our builds. Put on one zero, their energies agreed within 0.13 meV per atom in nine of ten, but about one magnetic run in fifty ended in another state."}, "notes": ["The hull is built from a list of measured and predicted phases of these elements, in the same method. Most of those were relaxed by a learned potential and then loosely by DFT, which in a few left the potential's cell as it was.", "The formation energy leaves out zero-point energy, which matters with so much hydrogen.", "A label such as H1 counts that element's sites, in the structure's order.", "The formation energy is relative to bcc Rb, diamond Si and H₂ molecules.", "Our list of phases has no other structure of this formula, so none was compared.", "The gap in r²SCAN is typically 20 to 30% too narrow, by our tests."], "structure": {"cell": {"a": 9.576, "b": 7.783, "c": 5.07}, "sites": [["Rb", "4a", 0, 0, 0], ["Si", "4b", 0.25, 0.0985, 0.4921], ["H", "4b", 0.25, 0.2276, 0.2063], ["H", "4b", 0.25, 0.5159, 0.2398], ["H", "4b", 0.25, 0.5536, 0.795], ["H", "8c", 0.0897, 0.1297, 0.4867]], "relaxed_in": "r²SCAN", "before_relaxation": {"source": "a calculated one from the Alexandria database", "space_group": "Ima2", "cell": {"a": 9.453, "b": 7.391, "c": 5.108}, "sites": [["Rb", "4a", 0, 0, 0], ["Si", "4b", 0.25, 0.0869, 0.4949], ["H", "4b", 0.25, 0.2344, 0.2219], ["H", "4b", 0.25, 0.5414, 0.2348], ["H", "4b", 0.25, 0.5678, 0.7886], ["H", "8c", 0.0871, 0.1205, 0.492]]}}, "values": {"formation_energy_eV_per_atom": -0.129, "energy_above_hull_meV_per_atom": 38, "cohesive_energy_eV_per_atom": 2.57, "band_gap_eV": 2.74, "gap_is_direct": false, "least_direct_gap_eV": 3.08, "density_g_per_cm3": 2.08, "volume_Å3_per_atom": 13.5, "magnetic_order": "none", "dimensions_of_bonding": 3, "is_polar": true, "nearest_neighbours_Å": {"Si–H": 1.54, "Rb–H": 2.74}, "neighbours": {"Rb": "10 H at 2.74 to 3.01 Å", "Si": "6 H at 1.54 to 1.76 Å [SiH₆ octahedron, uneven bonds, angles 84 to 96°]", "H1": "2 Si at 1.74 and 1.76 Å (163° apart)", "H2": "1 Si at 1.54 Å and 2 Rb at 2.74 Å", "H3": "1 Si at 1.55 Å and 2 Rb at 2.85 Å", "H4": "1 Si at 1.55 Å and 3 Rb (1 at 2.80, 1 at 2.92 and 1 at 3.01 Å)"}, "shortest_distances_of_other_pairs_Å": {"Si–Si": 3.46, "Rb–Si": 3.54}, "lowest_mixture_of_other_formulas": [{"formula": "Rb2SiH6", "space_group": "Fm-3m", "share_of_atoms": 0.643, "formation_energy_eV_per_atom": -0.258, "structure_is_from": "our own calculations"}, {"formula": "SiH4", "space_group": "P2_1/c", "share_of_atoms": 0.357, "formation_energy_eV_per_atom": -0.004, "structure_is_from": "the Materials Project"}], "energy_above_that_mixture_meV_per_atom": 38}, "notes_on_the_results": {"notes": ["DFT reaches this structure both by itself and after a learned potential has taken the relaxation's first steps. No distortion of lower symmetry was looked for, except any that an order of spins or orbitals brings, so the crystal may be unstable against one.", "Through its 6 H, Si shares corners with 2 Si (Si–H–Si 163°). That count leaves out Rb.", "No moments survive from a start with parallel spins.", "The band gap is indirect, from a point near k = (0, 0, 0.56) to the zone-boundary point k = (1, 0, 0). The least direct gap lies at the zone-boundary point k = (1, 0, 0). Here k is in the reciprocal axes of the conventional cell."]}, "run_times": {"relaxation_and_ground_state": ["The learned potential PET-MAD, first guess at the structure, which DFT may not use (14 atoms): 14 s on 4 vCPUs (AMD EPYC).", "r²SCAN single point, 3 runs (14 atoms): from 11 s (45 k-points, spin-polarised) to 17 s (256 k-points) on 4 vCPUs (Intel Xeon), summing to 40 s.", "r²SCAN relaxation, 2 runs (14 atoms, 45 k-points): 17 s (7 steps) and 18 s (8 steps) on 4 vCPUs (Intel Xeon).", "r²SCAN single point with band energies, 2 runs (14 atoms, 45 k-points): 11 s (bands at 11 k-points) and 13 s (bands at 71 k-points) on 4 vCPUs (Intel Xeon).", "Together these used 7.5 vCPU-minutes."]}}